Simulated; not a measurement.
{"step": "C2H4* → CH2CH* + H*", "face": "Ni(111)", "about": "Part of a network of reactions for the thermal atomic layer deposition of Ni on itself. The slab was cut from the crystal at rev-vdW-DF2's lattice (a = 3.497 Å), and is 6.1 Å thick, with its lowest 50% of atoms held. It's a magnet in rev-vdW-DF2, with up to 0.7 μB on an atom, and the learned potentials that proposed its structures take no spin. In rev-vdW-DF2's tests of this slab with Cl, CO and an adatom, a finer k-mesh than the energies' moved an energy of adsorption by up to 0.01 eV (0.8%), a wider cell (where the site was the same) by 0.007 eV (0.4%), and more held layers by 0.01 eV (0.6%), where the percentages are of those energies' mean size. r²SCAN+rVV10 makes the clean slab a stronger magnet than rev-vdW-DF2 does (0.81 μB an atom against 0.65), and can stand apart on it: counted from CH₄ and H₂, it puts a C atom 0.48 eV higher, against at most 0.13 on the pure metals without spin.", "method": "Plane-wave PAW DFT in our DFT code. rev-vdW-DF2 made the structures and vibrations, from starts that learned potentials proposed, and r²SCAN+rVV10, optB88-vdW and RPBE are single points on those structures. optB88-vdW is close kin to rev-vdW-DF2, so their agreement shows little, and RPBE has no dispersion, so it binds large fragments too weakly. A star marks what is adsorbed. Each fragment is alone in its cell on a clean face, where a film that grows is crowded and rough. Energies are electronic, with no zero-point energy unless they say so. The slab is Ni64, with its lowest 32 atoms held, in a cell of 0.85 nm² by 22.5 Å, with a dipole correction. Its k-mesh is 2×2 shifted for structures and 3×3 shifted for energies, which are extrapolated from a Gaussian smearing of 0.2 eV. Each energy had a search for lower electronic states. rev-vdW-DF2's also tested for a magnet, and the other methods have spin only where it found one. Wavenumbers are with the slab held still, so by the reduced mass the stretch of a bond to one of its atoms is too low, by up to about half where that atom is much the lighter. Reactants and products are each at their lowest found, and apart, from runs that aren't among those timed here. Free molecules and solids were relaxed in rev-vdW-DF2 too, in cells and meshes of their own, and each method has one cutoff for them and the slab. Atoms count as bonded within 1.22 times the sum of their covalent radii plus 0.1 Å, and hollows of different stacking aren't told apart.", "search": "The learned potential PET-MAD began 18 scans and 40 guesses with the bonds half made, and refined the lowest, which it also tried at 24 other places. Another learned potential climbed from 32 copies of the lowest tops. DFT tried 3 of the lowest paths, and a lower one may exist. Moves between sites and conformers are taken to be faster than the step. One calculator jumped between all these structures, which is the likely cause of any warning on its trajectory's energy.", "known_errors": ["Against 15 barriers of small molecules on Ru, Rh, Ir and NiAl, derived from measurements (three are those of functionals that match molecular beams, one of them RPBE), the mean absolute error was 0.41 eV (46% of the mean size) in rev-vdW-DF2, 0.50 (55%) in r²SCAN+rVV10, 0.35 (39%) in optB88-vdW and 0.16 (18%) in RPBE. On average rev-vdW-DF2 put the 7 from the gas 0.56 eV (77%) too low, the 5 splittings on the surface 0.29 eV (31%) too low and the 3 recombinations 0.28 eV (22%) too high. In rev-vdW-DF2, 29 differences between them of over 0.2 eV (0.87 on average) were 58% off, and 86% had the right sign. So rev-vdW-DF2 missed our pass mark (0.2 eV and 25%, with differences under 50% off and 85% right in sign). RPBE met it. Trends between faces are barely tested. No measured case had a halogen, a precursor or a large ligand, or was on Mo or a silicide.", "A random 162 steps were searched again on PET-MAD alone, about three times as hard and from another seed. In rev-vdW-DF2 its top was over 0.1 eV lower (about 14% of a typical barrier) in 24, and that much higher in 11. Only 10 of the lower ones were converged saddles that lead to the products, and those were at most 0.5 eV lower.", "As a test of the program alone, VASP made r²SCAN+rVV10 single points on the same structures for 1099 steps of smaller fragments without spin. Its barriers differed from our DFT code's by a mean 0.004 eV (0.6% of their mean size), and by at most 0.03."], "outcome": "The top is a saddle that was converged on DFT's forces, with a negative curvature along its mode. DFT relaxations from its two sides gave the structures before and after it. Those could stop at 0.05 eV/Å, so either may be a shelf and no true minimum.", "top_above_the_reactants_eV": {"rev-vdW-DF2": 0.6, "r²SCAN+rVV10": 0.62, "optB88-vdW": 0.66, "RPBE": 0.7, "range": "0.10 eV, 16% of their mean size (0.06 eV without RPBE)"}, "top_above_the_free_molecule_eV": {"rev-vdW-DF2": -0.5, "r²SCAN+rVV10": -0.67, "optB88-vdW": -0.35, "RPBE": 0.46, "range": "1.13 eV, 228% of their mean size (0.32 eV without RPBE)", "signs": "differ, but only by RPBE's"}, "reaction_energy_eV": {"rev-vdW-DF2": 0.02, "r²SCAN+rVV10": 0.04, "optB88-vdW": 0.08, "RPBE": 0.13, "range": "0.11 eV, of values near zero (0.06 eV without RPBE)", "signs": "too near zero to tell"}, "rates": {"about": "By transition-state theory, at kT/h over the highest in free energy of the top and the two sides, with no tunnelling, diffusion or count of equivalent paths. Where two fragments meet, a constant is per site, and is to be multiplied by both coverages. The adsorbate's atoms vibrate harmonically on a rigid slab, with imaginary modes and those under 50 cm⁻¹ raised to that, which understates the entropy of what is loosely bound.", "°C": [200, 300, 400], "forward": {"rev-vdW-DF2_zero_point_change_to_the_top_eV": -0.15, "rev-vdW-DF2_prefactor_over_the_top_at_300_°C_per_s": "6.0e+12", "log10_rate_constant_per_s": {"rev-vdW-DF2": [7.9, 8.8, 9.5], "r²SCAN+rVV10": [7.7, 8.7, 9.3], "optB88-vdW": [7.2, 8.3, 9.0], "RPBE": [6.9, 7.9, 8.7], "range": [1.0, 0.9, 0.8], "range_without_RPBE": [0.7, 0.5, 0.5]}}, "backward": {"rev-vdW-DF2_zero_point_change_to_the_top_eV": -0.02, "rev-vdW-DF2_prefactor_over_the_top_at_300_°C_per_s": "1.6e+13", "log10_rate_constant_per_s": {"rev-vdW-DF2": [7.2, 8.3, 9.1], "r²SCAN+rVV10": [7.3, 8.4, 9.1], "optB88-vdW": [7.2, 8.3, 9.1], "RPBE": [7.3, 8.4, 9.2], "range": [0.1, 0.1, 0.1], "range_without_RPBE": [0.1, 0.1, 0.0]}}, "from_the_gas": {"about": "Of an ideal gas that is trapped at every collision, and then either leaves or takes this step, on 15 sites a nm².", "collisions_per_site_and_s_at_10_Pa": [15000.0, 14000.0, 13000.0], "log10_chance_per_collision": {"rev-vdW-DF2": [0.0, 0.0, 0.0], "r²SCAN+rVV10": [0.0, 0.0, 0.0], "optB88-vdW": [0.0, -0.1, -0.3], "RPBE": [-7.3, -6.6, -6.0], "range": [7.3, 6.6, 6.0], "range_without_RPBE": [0.0, 0.1, 0.3]}}}, "in_rev-vdW-DF2": {"apart": {"C2H4*": "C to 1 Ni; C to 3 Ni", "CH2CH*": "C to 3 Ni; H to 1 Ni; C to 1 Ni", "H*": "H to 3 Ni"}, "along_the_path": {"before": {"eV_against_the_top_on_the_structures_mesh": -0.61, "parting_C4–H6_Å": 1.12, "bonded": "C to 1 Ni; C to 3 Ni"}, "top": {"eV_against_the_top_on_the_structures_mesh": 0.0, "parting_C4–H6_Å": 1.75, "bonded": "C to 1 Ni; C to 3 Ni; H to 1 Ni"}, "after": {"eV_against_the_top_on_the_structures_mesh": -0.57, "parting_C4–H6_Å": 2.9, "bonded": "C to 1 Ni; C to 3 Ni; H to 1 Ni; H to 3 Ni"}}, "at_the_top": {"bonds_to_the_slab_Å": {"C1–Ni(s)": [2.02], "C4–Ni(s)": [1.89, 2.01, 2.07], "H6–Ni(s)": [1.49]}, "own_bonds_Å": {"C1–H2": 1.09, "C1–H3": 1.09, "C1–C4": 1.42, "C4–H5": 1.14}, "bader_charge_e": -0.35, "bader_charges_e": {"C1": -0.11, "H2": 0.05, "H3": 0.05, "C4": -0.34, "H5": 0.04, "H6": -0.04}, "work_function_eV": {"clean": 5.33, "with_it": 4.77}, "d_band_centre_of_the_bonded_atoms_when_clean_eV": -1.46, "moment_of_the_cell_μB": {"clean": 41.45, "with_it": 40.34}, "largest_move_of_a_slab_atom_Å": 0.13, "wavenumbers_cm-1": "774i 124 202 281 348 373 486 647 794 888 925 1143 1194 1415 1867 2553 2996 3074", "structure_Å": "C1 0.00 0.00 2.10; H2 -0.78 -0.39 2.75; H3 1.01 -0.33 2.34; C4 -0.21 1.24 1.43; H5 -1.08 1.86 1.84; H6 1.17 2.30 1.53; Ni(s) -0.33 -0.28 0.12; Ni(s) 0.94 1.94 0.10; Ni(s) -1.59 1.92 0.04"}}, "notes": ["No barrier was sought between the gas and its adsorbed state."], "run_times": ["a search for a fragment's poses with the learned potential PET-MAD (70 atoms): 140 s on 16 vCPUs (Intel Xeon).", "a search for a step's saddles with the learned potential PET-MAD (70 atoms): 976 s on 16 vCPUs (Intel Xeon).", "rev-vdW-DF2 search for a saddle and its ends in our DFT code, with the learned potential PET-MAD choosing the steps (70 atoms): 1,444 s on 16 vCPUs (Intel Xeon).", "rev-vdW-DF2 relaxation of a slab in our DFT code (64 atoms): 78 s on 16 vCPUs (AMD EPYC).", "rev-vdW-DF2 single point on a slab in our DFT code, with a search for lower electronic states, 3 runs (64 to 70 atoms): 145 to 461 s each on 16 vCPUs (AMD EPYC, Intel Xeon).", "r²SCAN+rVV10 single point on a slab in our DFT code, with a search for lower electronic states, 2 runs (64 to 70 atoms): 542 to 550 s each on 16 vCPUs (Intel Xeon).", "optB88-vdW single point on a slab in our DFT code, with a search for lower electronic states, 2 runs (64 to 70 atoms): 158 to 225 s each on 16 vCPUs (AMD EPYC, Intel Xeon).", "RPBE single point on a slab in our DFT code, with a search for lower electronic states, 2 runs (64 to 70 atoms): 221 to 316 s each on 16 vCPUs (Intel Xeon).", "searches for saddles and their ends with a learned potential, and not DFT (70 atoms): 9 s on one shared H100.", "rev-vdW-DF2 force constants of an adsorbate by finite differences in our DFT code (70 atoms): 2,596 s on 16 vCPUs (Intel Xeon)."]}